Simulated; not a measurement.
{"formula": "HfTi2Se4", "space_group": "C2/m", "property": "plasma frequency and Fermi velocity", "method": {"name": "r²SCAN", "program": "The DFT code and BoltzTraP2 26.3.1", "known_error": "In our tests on 28 metals, its plasma frequencies missed the measured ones by 13% in the median and were mostly too high, most of all in the magnets Fe and FeSn, at 1.7 and 2.6 times the measured."}, "notes": ["BoltzTraP2 interpolated the bands from 2920 irreducible k-points. The sums over the Fermi surface are at 300 K, without spin–orbit coupling, averaged over magnetic domains. The plasma frequency is Drude's, unscreened. All electrons are taken to have one mean free path λ, which isn't calculated. Correlations that make electrons heavier are left out.", "These are the figures of the magnetic order that is given, and can change much with that order.", "The remaining notes are on the crystal's structure and ground state.", "Without a U, r²SCAN can turn an insulating sulfide or selenide with moments into a metal, as r²SCAN did GaV₄S₈ in our tests, though most such metals had no gap in HSE06 either.", "r²SCAN can give a metal moments that are too large, or that the real one lacks, and can choose the wrong order."], "caution": "The crystal's structure or ground state is in some doubt; see the notes after the results.", "structure": {"cell": {"a": 13.851, "b": 3.674, "c": 6.542, "beta": 117.47}, "sites": [["Hf", "2a", 0, 0, 0], ["Ti", "4i", 0.2533, 0, 0.3032], ["Se", "4i", 0.1133, 0, 0.4552], ["Se", "4i", 0.3631, 0, 0.0259]], "relaxed_in": "r²SCAN", "starting_structure": "a calculated one from the Alexandria database"}, "values": {"plasma_frequency_eV": 1.08, "rms_fermi_velocity_1e5_m_per_s": 1.68, "resistivity_times_mean_free_path_1e-16_ohm_m2": 80.1, "lowest_plasma_frequency_eV": 0.62, "highest_plasma_frequency_eV": 1.49, "resistivity_times_mean_free_path_along_best_axis_1e-16_ohm_m2": 45.2, "resistivity_times_mean_free_path_along_worst_axis_1e-16_ohm_m2": 201}, "ground_state": {"method": "r²SCAN", "program": "dft", "energy_above_hull_meV_per_atom": 40, "magnetic_order": "antiferromagnetic"}, "notes_on_the_results": {"notes": ["The plasma frequency is 1.49 eV at 23° from [101], 0.94 along b and 0.62 at 20° from [10−1], with a root mean square of 1.08. On their own k-mesh, these sums have 0.33 states per eV and atom at the Fermi level.", "The resistivity times λ is 45.2 × 10⁻¹⁶ Ω m² at 23° from [101], 97.0 along b and 201 at 19° from [10−1], with a harmonic mean of 80.1.", "The remaining notes are on the crystal's structure and ground state.", "In its magnetic order, a distortion strains the crystal by up to 0.7% and shifts atoms by up to 0.07 Å, which is averaged out in the structure that is given."]}, "run_times": {"this_property": ["r²SCAN single point with band energies, 11 runs (14 atoms, 384 k-points, spin-polarised): from 1.8 min (bands at 148 k-points) to 3.5 min (bands at 507 k-points) on 16 vCPUs (AMD EPYC), summing to 29 min.", "BoltzTraP2, band interpolation and Boltzmann transport, 4 runs (14 atoms): from 6 s (14 bands, 148 irreducible k-points) to 63 s (16 bands, 2,920 irreducible k-points) on 4 vCPUs (AMD EPYC), summing to 87 s.", "Together these used 7.9 vCPU-hours."]}}